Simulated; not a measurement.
{"formula": "CrPaCl6", "space_group": "C2/m", "property": "orbital make-up of the electronic states", "method": {"name": "r²SCAN+U+rVV10 (U = 1 eV on Cr), with Löwdin's projections of the states", "program": "our DFT code", "known_error": "In our tests on eleven compounds of Cr to Ni, VASP's U, which acts on other orbitals than our DFT code's, gave the d states 1 to 9 points more of the valence edge, in one made the lowest empty state another band's, and moved the d states' centre up by up to 0.4 eV and the anion's p down by up to 0.6 in the five where those were compared, while another choice of orbitals often changes a share by 10 to 60% of itself."}, "notes": ["Our DFT code projects the states on free atoms' orbitals, made orthogonal by Löwdin's method, and our own script averages over energy, so counts and shares are approximate.", "A shell's centre is the mean energy of the middle 80% of its filled states, over all its element's atoms, and its marks are the means around their 10% and 90% points. Its count includes its share of the bonds, so a formally empty shell has one too.", "The U lowers the filled states of the shell that it acts on and raises the empty ones, so these figures depend on its size.", "In reality the 5f states of Pa are much changed by spin–orbit coupling and by correlation, which are left out, so their figures are only a rough guide.", "The shares of the highest filled and the lowest empty state are means over any states that are degenerate with them. Those within 0.3 eV can differ, since a flatter band nearby can outweigh that state.", "The rest of the states lies in shells that aren't named, such as most elements' outer s, or in no orbital, as between the atoms. Most metals' empty p shells aren't projected on, so their neighbours' counts and shares take in part of that weight.", "The d shell of Pa is wide enough to take in part of the neighbours' states, so its weight in the filled states can be too high.", "The remaining notes are on the crystal's structure and ground state.", "Few compounds of Pa have been made, so a missing competing phase is likelier than usual.", "A partly filled 5f shell has several states in r²SCAN, and a calculation can end in one that is up to 0.1 eV per atom above the lowest, with another gap and another ranking of the magnetic orders.", "r²SCAN puts the filled 5f levels of protactinium too high and the empty ones too low, so the real gap may be much wider than r²SCAN's, as it was by 1.5 to 2 eV in our tests of three dioxides.", "With spin–orbit coupling a gap in r²SCAN+U+rVV10 is usually too narrow, so it needn't be nearer the real one than the gap without.", "r²SCAN+U+rVV10 can choose the wrong magnetic order, or give one to a crystal that really has none."], "caution": "The crystal's structure or ground state is in some doubt; see the notes after the results.", "values": {"filled_shells": {"Cr 3d": {"electrons_per_atom": 4.6, "centre_eV": -2.75, "lower_mark_eV": -5.3, "upper_mark_eV": -1.0}, "Pa 6d": {"electrons_per_atom": 2.1, "centre_eV": null, "lower_mark_eV": null, "upper_mark_eV": -3.8}, "Pa 5f": {"electrons_per_atom": 1.8, "centre_eV": -1.51, "lower_mark_eV": -4.4, "upper_mark_eV": 0.0}, "Cl 3p": {"electrons_per_atom": 5.3, "centre_eV": -4.27, "lower_mark_eV": -5.6, "upper_mark_eV": -3.1}}, "shares_within_0.3_eV_of_the_valence_band_top_percent": {"Pa 5f": 99}, "shares_within_0.3_eV_of_the_conduction_band_bottom_percent": {"Cr 3d": 58, "Cl 3p": 19, "Pa 5f": 19, "the rest": 4}, "shares_of_the_highest_filled_state_percent": {"Pa 5f": 99}, "shares_of_the_lowest_empty_state_percent": {"Cr 3d": 60, "Pa 5f": 19, "Cl 3p": 17, "the rest": 4}, "other_spins_edge_below_the_valence_band_top_eV": 2.92, "other_spins_edge_above_the_conduction_band_bottom_eV": 0.85, "top_and_bottom_have_opposite_spins": false}, "structure": {"cell": {"a": 6.523, "b": 10.756, "c": 6.513, "beta": 109.45}, "sites": [["Cr", "2a", 0, 0, 0], ["Pa", "2d", 0, 0.5, 0.5], ["Cl", "4i", 0.2608, 0, 0.7481], ["Cl", "8j", 0.221, 0.16, 0.2295]], "relaxed_in": "r²SCAN+U+rVV10 (U = 1 eV on Cr)", "starting_structure": "a calculated one from the Alexandria database"}, "ground_state": {"method": "r²SCAN+U+rVV10", "program": "our DFT code", "energy_above_hull_meV_per_atom": 41, "magnetic_order": "ferromagnetic", "kind_of_order_is_decided_in_this_method": false}, "notes_on_the_results": {"notes": ["Part of Pa 6d lies far down, among the s bands, which pull its lower mark down to −16.6 eV, and can pull its centre too, which comes out at −7.12 eV, so neither is given as a value.", "Energies are from the valence-band top, and states are counted down to −12 eV, or −17 for Cr 3d, Pa 6d and Cl 3p. A shell may have gaps between its marks, so its centre is a mean and needn't be a level. Weight in a distant band can pull a mark far out, and the centre too.", "The remaining notes are on the crystal's structure and ground state.", "The ground state's moments on protactinium are the spins alone, without the orbital moments that spin–orbit coupling brings. The real moments on protactinium, and their order, may be quite different, or they may vanish.", "The magnetic order is undecided, since the lowest states are too close to rank with confidence.", "The electrons with a U may settle in several states, and this is the lowest that a search found in this cell."]}, "run_times": {"this_property": ["Our DFT code, r²SCAN+U+rVV10 single point with density of states (8 atoms, 180 k-points, 1,089-point k-mesh for the density of states, spin-polarised): 33 s on 16 vCPUs (AMD EPYC)."]}}